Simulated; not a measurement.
{"step": "CH3C(C)(CH2)NH2* → CH3C(CH2)NH2* + C*", "face": "Co(0001)", "about": "Part of a network of reactions for the thermal atomic layer deposition of Co on itself. The slab was cut from the crystal at rev-vdW-DF2's lattice (a = 2.478, c = 4.003 Å), and is 6.0 Å thick, with its lowest 50% of atoms held. It's a magnet in rev-vdW-DF2, with up to 1.7 μB on an atom, and the learned potentials that proposed its structures take no spin. In rev-vdW-DF2's tests of this slab with Cl, CO and an adatom, a finer k-mesh than the energies' moved an energy of adsorption by up to 0.02 eV (1.2%), a wider cell (where the site was the same) by 0.01 eV (0.7%), and more held layers by 0.02 eV (0.9%), where the percentages are of those energies' mean size. r²SCAN+rVV10 makes the clean slab a stronger magnet than rev-vdW-DF2 does (1.80 μB an atom against 1.67), and can stand apart on it: counted from CH₄ and H₂, it puts a C atom 0.67 eV higher, against at most 0.13 on the pure metals without spin.", "method": "Plane-wave PAW DFT in our DFT code. rev-vdW-DF2 made the structures and vibrations, from starts that learned potentials proposed, and r²SCAN+rVV10, optB88-vdW and RPBE are single points on those structures. optB88-vdW is close kin to rev-vdW-DF2, so their agreement shows little, and RPBE has no dispersion, so it binds large fragments too weakly. A star marks what is adsorbed. Each fragment is alone in its cell on a clean face, where a film that grows is crowded and rough. Energies are electronic, with no zero-point energy unless they say so. The slab is Co64, with its lowest 32 atoms held, in a cell of 0.85 nm² by 22.5 Å, with a dipole correction. Its k-mesh is 2×2 shifted for structures and 3×3 shifted for energies, which are extrapolated from a Gaussian smearing of 0.2 eV. Each energy had a search for lower electronic states. rev-vdW-DF2's also tested for a magnet, and the other methods have spin only where it found one. Wavenumbers are with the slab held still, so by the reduced mass the stretch of a bond to one of its atoms is too low, by up to about half where that atom is much the lighter. Reactants and products are each at their lowest found, and apart, from runs that aren't among those timed here. Atoms count as bonded within 1.22 times the sum of their covalent radii plus 0.1 Å, and hollows of different stacking aren't told apart.", "search": "The learned potential PET-MAD began 18 scans and 40 guesses with the bonds half made, and refined the lowest, which it also tried at 24 other places. Another learned potential climbed from 32 copies of the lowest tops. DFT tried 2 of the lowest paths, and a lower one may exist. Moves between sites and conformers are taken to be faster than the step. One calculator jumped between all these structures, which is the likely cause of any warning on its trajectory's energy.", "known_errors": ["Against 15 barriers of small molecules on Ru, Rh, Ir and NiAl, derived from measurements (three are those of functionals that match molecular beams, one of them RPBE), the mean absolute error was 0.41 eV (46% of the mean size) in rev-vdW-DF2, 0.50 (55%) in r²SCAN+rVV10, 0.35 (39%) in optB88-vdW and 0.16 (18%) in RPBE. On average rev-vdW-DF2 put the 7 from the gas 0.56 eV (77%) too low, the 5 splittings on the surface 0.29 eV (31%) too low and the 3 recombinations 0.28 eV (22%) too high. In rev-vdW-DF2, 29 differences between them of over 0.2 eV (0.87 on average) were 58% off, and 86% had the right sign. So rev-vdW-DF2 missed our pass mark (0.2 eV and 25%, with differences under 50% off and 85% right in sign). RPBE met it. Trends between faces are barely tested. No measured case had a halogen, a precursor or a large ligand, or was on Mo or a silicide.", "A random 162 steps were searched again on PET-MAD alone, about three times as hard and from another seed. In rev-vdW-DF2 its top was over 0.1 eV lower (about 14% of a typical barrier) in 24, and that much higher in 11. Only 10 of the lower ones were converged saddles that lead to the products, and those were at most 0.5 eV lower.", "As a test of the program alone, VASP made r²SCAN+rVV10 single points on the same structures for 1099 steps of smaller fragments without spin. Its barriers differed from our DFT code's by a mean 0.004 eV (0.6% of their mean size), and by at most 0.03."], "outcome": "The top is a saddle that was converged on DFT's forces, with a negative curvature along its mode. DFT relaxations from its two sides gave the structures before and after it. Those could stop at 0.05 eV/Å, so either may be a shelf and no true minimum.", "top_above_the_reactants_eV": {"rev-vdW-DF2": 0.58, "r²SCAN+rVV10": 0.75, "optB88-vdW": 0.62, "RPBE": 0.76, "range": "0.18 eV, 27% of their mean size (0.17 eV without RPBE)"}, "reaction_energy_eV": {"rev-vdW-DF2": 0.03, "r²SCAN+rVV10": 0.23, "optB88-vdW": 0.04, "RPBE": 0.18, "range": "0.20 eV, 167% of their mean size (0.20 eV without RPBE)", "signs": "too near zero to tell"}, "rates": {"about": "By transition-state theory, at kT/h over the highest in free energy of the top and the two sides, with no tunnelling, diffusion or count of equivalent paths. Where two fragments meet, a constant is per site, and is to be multiplied by both coverages. The adsorbate's atoms vibrate harmonically on a rigid slab, with imaginary modes and those under 50 cm⁻¹ raised to that, which understates the entropy of what is loosely bound.", "°C": [200, 300, 400], "forward": {"rev-vdW-DF2_zero_point_change_to_the_top_eV": -0.05, "rev-vdW-DF2_prefactor_over_the_top_at_300_°C_per_s": "4.4e+12", "log10_rate_constant_per_s": {"rev-vdW-DF2": [7.0, 8.0, 8.7], "r²SCAN+rVV10": [5.2, 6.5, 7.4], "optB88-vdW": [6.5, 7.6, 8.4], "RPBE": [5.0, 6.4, 7.3], "range": [2.0, 1.6, 1.4], "range_without_RPBE": [1.8, 1.5, 1.3]}}, "backward": {"rev-vdW-DF2_zero_point_change_to_the_top_eV": -0.01, "rev-vdW-DF2_prefactor_over_the_top_at_300_°C_per_s": "2.9e+12", "log10_rate_constant_per_s": {"rev-vdW-DF2": [6.7, 7.7, 8.4], "r²SCAN+rVV10": [7.0, 8.0, 8.6], "optB88-vdW": [6.3, 7.4, 8.1], "RPBE": [6.4, 7.4, 8.2], "range": [0.7, 0.6, 0.5], "range_without_RPBE": [0.7, 0.6, 0.5]}}}, "in_rev-vdW-DF2": {"apart": {"CH3C(C)(CH2)NH2*": "C to 3 Co; C to 2 Co; N to 1 Co", "CH3C(CH2)NH2*": "C to 3 Co; C to 1 Co; N to 1 Co", "C*": "C to 3 Co"}, "along_the_path": {"before": {"eV_against_the_top_on_the_structures_mesh": -0.58, "parting_C1–C2_Å": 1.53, "bonded": "C to 3 Co; C to 2 Co; N to 1 Co"}, "top": {"eV_against_the_top_on_the_structures_mesh": 0.0, "parting_C1–C2_Å": 2.01, "bonded": "C to 3 Co (×2); C to 1 Co; H to 1 Co; N to 1 Co"}, "after": {"eV_against_the_top_on_the_structures_mesh": -0.14, "parting_C1–C2_Å": 2.5, "bonded": "C to 3 Co (×2); C to 1 Co; H to 1 Co; N to 1 Co"}}, "at_the_top": {"bonds_to_the_slab_Å": {"C1–Co(s)": [1.78, 1.78, 1.82], "C2–Co(s)": [2.1], "C3–Co(s)": [2.05, 2.11, 2.29], "H4–Co(s)": [1.83], "N10–Co(s)": [2.11]}, "own_bonds_Å": {"C2–C3": 1.49, "C3–H4": 1.15, "C2–C6": 1.52, "C2–N10": 1.47}, "bader_charge_e": -0.8, "bader_charges_e": {"C1": -0.62, "C2": 0.26, "C3": -0.32, "C6": 0.04, "N10": -1.0}, "work_function_eV": {"clean": 5.21, "with_it": 3.79}, "d_band_centre_of_the_bonded_atoms_when_clean_eV": -1.39, "moment_of_the_cell_μB": {"clean": 106.89, "with_it": 103.56}, "largest_move_of_a_slab_atom_Å": 0.14, "wavenumbers_cm-1": "184i 124 180 184 253 271 300 420 433 468 518 524 555 582 697 771 926 941 981 1013 1073 1108 1180 1224 1321 1354 1423 1434 1549 2438 2871 2916 2996 3027 3307 3394", "structure_Å": "C1 0.00 0.00 1.02; C2 0.49 1.59 2.16; C3 0.12 2.94 1.65; H4 0.99 3.68 1.82; H5 -0.77 3.37 2.14; C6 -0.24 1.12 3.40; H7 0.01 0.08 3.65; H8 -1.33 1.18 3.24; H9 0.02 1.78 4.25; N10 1.94 1.41 2.14; H11 2.20 0.48 2.48; H12 2.42 2.12 2.72; Co(s) -1.34 -0.66 0.05; Co(s) 1.26 -0.71 -0.01; Co(s) -0.05 1.58 0.12; Co(s) -1.30 3.68 0.02; Co(s) 1.19 3.72 0.01; Co(s) 2.49 1.51 0.10"}}, "run_times": ["a search for a fragment's poses with the learned potential PET-MAD (76 atoms): 403 s on 16 vCPUs (Intel Xeon).", "a search for a step's saddles with the learned potential PET-MAD (76 atoms): 1,408 s on 16 vCPUs (Intel Xeon).", "rev-vdW-DF2 search for a saddle and its ends in our DFT code, with the learned potential PET-MAD choosing the steps (76 atoms): 972 s on 16 vCPUs (AMD EPYC).", "rev-vdW-DF2 relaxation of a slab in our DFT code (64 atoms): 82 s on 16 vCPUs (Intel Xeon).", "rev-vdW-DF2 single point on a slab in our DFT code, with a search for lower electronic states, 3 runs (64 to 76 atoms): 138 to 294 s each on 16 vCPUs (AMD EPYC, Intel Xeon).", "r²SCAN+rVV10 single point on a slab in our DFT code, with a search for lower electronic states, 2 runs (64 to 76 atoms): 241 to 1,011 s each on 16 vCPUs (AMD EPYC, Intel Xeon).", "optB88-vdW single point on a slab in our DFT code, with a search for lower electronic states, 2 runs (64 to 76 atoms): 168 to 277 s each on 16 vCPUs (AMD EPYC, Intel Xeon).", "RPBE single point on a slab in our DFT code, with a search for lower electronic states, 2 runs (64 to 76 atoms): 124 to 217 s each on 16 vCPUs (AMD EPYC, Intel Xeon).", "searches for saddles and their ends with a learned potential, and not DFT (76 atoms): 16 s on one shared H100.", "rev-vdW-DF2 force constants of an adsorbate by finite differences in our DFT code, 2 runs (76 atoms): 931 to 984 s each on 16 vCPUs (AMD EPYC, Intel Xeon)."]}